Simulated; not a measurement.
{"formula": "C5H16NO5P", "space_group": "P-1", "property": "spin–orbit splittings at the band edges", "method": {"name": "r²SCAN with spin–orbit coupling", "program": "dft", "known_error": "In our tests on 11 semiconductors with no atom heavier than tellurium, r²SCAN's split-off energies were typically 5% under the measured ones (in Carrier and Wei, arXiv:cond-mat/0403409), while its gaps are usually too narrow, and its spin splittings have had only one test against measurement (Sakano et al., arXiv:1205.3005)."}, "notes": ["The bands, and so the gap, were made self-consistent with spin–orbit coupling, with no atom moved.", "The crystal has an inversion, which with time reversal keeps every level twofold, so no band's spins are split.", "The remaining notes are on the crystal's structure and ground state.", "In a crystal of molecules, the gap in r²SCAN+rVV10 was typically 35 to 45% narrower than by G₀W₀ in our tests."], "values": {"r²SCAN_gap_without_the_coupling_eV": 5.99, "r²SCAN_gap_with_the_coupling_eV": 5.99, "valence_top_at": "Γ", "conduction_bottom_at": "Γ", "valence_spin_splitting_meV": 0, "valence_spin_splitting_coefficient_α_eV_Å": 0, "conduction_spin_splitting_meV": 0, "conduction_spin_splitting_coefficient_α_eV_Å": 0}, "structure": {"cell": {"a": 6.784, "b": 7.717, "c": 9.248, "alpha": 83.75, "beta": 71.42, "gamma": 74.46}, "sites": [["C", "2i", -0.0128, 0.3333, 0.1534], ["C", "2i", 0.0924, 0.2097, 0.3826], ["C", "2i", 0.1165, 0.1685, 0.0587], ["C", "2i", 0.2082, 0.5279, 0.6025], ["C", "2i", 0.2451, 0.823, 0.6421], ["H", "2i", 0.0242, 0.068, 0.0755], ["H", "2i", 0.0305, 0.2026, 0.5068], ["H", "2i", 0.0631, 0.2297, 0.8537], ["H", "2i", 0.0861, 0.4283, 0.1394], ["H", "2i", 0.0973, 0.4411, 0.6325], ["H", "2i", 0.158, 0.9552, 0.6884], ["H", "2i", 0.1548, 0.6008, 0.8814], ["H", "2i", 0.1675, 0.0761, 0.336], ["H", "2i", 0.206, 0.2943, 0.3457], ["H", "2i", 0.2625, 0.552, 0.4796], ["H", "2i", 0.3103, 0.8326, 0.5183], ["H", "2i", 0.2641, 0.1058, 0.0875], ["H", "2i", 0.3717, 0.7601, 0.6934], ["H", "2i", 0.3436, 0.4695, 0.6463], ["H", "2i", 0.4705, 0.6439, 0.9242], ["H", "2i", 0.4155, 0.1937, 0.8118], ["P", "2i", 0.3271, 0.6989, 0.1708], ["O", "2i", 0.0877, 0.7638, 0.242], ["O", "2i", 0.1757, 0.2276, 0.904], ["O", "2i", 0.3904, 0.7495, -0.0054], ["O", "2i", 0.4274, 0.8178, 0.2437], ["O", "2i", 0.4211, 0.5007, 0.1956], ["N", "2i", 0.0924, 0.7044, 0.6775]], "relaxed_in": "r²SCAN+rVV10", "starting_structure": "a measured one from the Crystallography Open Database"}, "ground_state": {"method": "r²SCAN+rVV10", "program": "dft", "energy_above_hull_meV_per_atom": 108, "magnetic_order": "none"}, "notes_on_the_results": {"notes": ["Without the coupling, neither edge is a threefold level that lies clear of the other bands, so no split-off energy is given.", "The remaining notes are on the crystal's structure and ground state.", "Its volume ends 7% smaller and its cell's b ends 7% shorter than in the measured structure from which it began. The calculation leaves out thermal and zero-point expansion."]}, "run_times": {"this_property": ["r²SCAN single point, 2 runs (56 atoms): 7 s (24 k-points) and 17 s (100 k-points) on 16 vCPUs (AMD EPYC).", "r²SCAN single point with band energies, 2 runs (56 atoms, 24 k-points): 7 s (bands at 8 k-points) and 23 s (bands at 104 k-points) on 16 vCPUs (AMD EPYC).", "r²SCAN+SOC single point with band energies (56 atoms, 24 k-points, with a search for the band edges over many further k-points): 16 s on 16 vCPUs (AMD EPYC).", "Together these used 19 vCPU-minutes."]}}